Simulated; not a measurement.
{"formula": "Ba2ZnTeO6", "space_group": "R-3m", "property": "Seebeck coefficient against doping and temperature", "of": {"carriers": "electrons"}, "method": {"name": "Boltzmann equation at a constant relaxation time, on r²SCAN's bands with spin–orbit coupling", "program": "The DFT code and BoltzTraP2 26.3.1", "known_error": "In our only tests with gaps over 1 eV in r²SCAN, on three oxides and TiCoSb, whose gaps reach 2.2 eV, it fell short of all 14 measured coefficients, typically by a third. Our checks add no k-points between the lines that a note describes, so a value can occasionally be off by several times what they show, above all where many bands cross near an edge, as in a supercell."}, "notes": ["Each mass is that of one parabolic band with as many electrons and the same conductivity or Seebeck coefficient.", "The values without an axis are for grains of all orientations side by side.", "While one sign of carrier conducts, the coefficient depends on how the relaxation time changes with energy, and not on its length. The second set of values has scattering in proportion to the density of states, which in doped crystals missed measurements by more, nearly always falling short, and sometimes had the wrong sign.", "The highest power factor is sought among the dopings of 10¹⁷ to 10²¹ per cm³ that give the coefficient the carriers' own sign, and leave the Fermi level within 0.5 eV of the gap.", "Doping only moves the Fermi level in the static crystal's bands, which is crude at 10²¹ per cm³. Phonon drag and polarons are left out, and whether the crystal can be so doped or so heated isn't calculated.", "The remaining notes are on the crystal's structure and ground state.", "The gap in r²SCAN is typically 20 to 30% too narrow, by our tests."], "caution": "Some of these results are doubtful; see the notes after them.", "values": {"net_doping_per_cm3": [1e+18, 1e+19, 1e+20, 1e+21], "seebeck_coefficient_microvolt_per_K": {"300 K": [-377, -189, -60, null], "600 K": [-471, -277, -113, null], "900 K": [-528, -332, -154, null]}, "seebeck_coefficient_with_scattering_by_density_of_states_microvolt_per_K": {"300 K": [-328, -145, -28, null], "600 K": [-414, -222, -64, null], "900 K": [-468, -272, -101, null]}, "seebeck_coefficient_by_axis_microvolt_per_K": {"a": {"300 K": [-378, -191, -63, null], "600 K": [-476, -282, -119, null], "900 K": [-535, -340, -162, null]}, "c": {"300 K": [-370, -182, -45, null], "600 K": [-451, -256, -80, null], "900 K": [-493, -296, -107, null]}}, "conductivity_over_relaxation_time_1e18_per_ohm_m_s": {"300 K": [0.07, 0.69, 6.1, null], "600 K": [0.065, 0.65, 5.9, null], "900 K": [0.061, 0.6, 5.6, null]}, "conductivity_over_relaxation_time_by_axis_1e18_per_ohm_m_s": {"a": {"300 K": [0.082, 0.81, 7.6, null], "600 K": [0.079, 0.78, 7.4, null], "900 K": [0.075, 0.75, 7.2, null]}, "c": {"300 K": [0.045, 0.44, 3.3, null], "600 K": [0.038, 0.37, 2.8, null], "900 K": [0.031, 0.31, 2.4, null]}}, "fermi_level_above_the_conduction_band_bottom_eV": {"300 K": [-0.05, 0.02, 0.18, null], "600 K": [-0.15, -0.03, 0.16, null], "900 K": [-0.28, -0.1, 0.13, null]}, "conductivity_mass_in_electron_masses": {"300 K": [0.4, 0.41, 0.46, null], "600 K": [0.43, 0.44, 0.48, null], "900 K": [0.46, 0.47, 0.51, null]}, "seebeck_mass_in_electron_masses": {"300 K": [0.4, 0.41, 0.44, null], "600 K": [0.42, 0.42, 0.45, null], "900 K": [0.44, 0.44, 0.46, null]}, "highest_power_factor_over_relaxation_time_1e10_W_per_m_K2_s": {"300 K": 2.7, "600 K": 7.6, "900 K": 13}, "doping_at_that_power_factor_per_cm3": {"300 K": 2e+19, "600 K": 7e+19, "900 K": 1e+20}, "seebeck_coefficient_at_that_power_factor_microvolt_per_K": {"300 K": -133, "600 K": -131, "900 K": -141}, "gap_of_these_bands_eV": 2.78}, "structure": {"cell": {"a": 5.835, "c": 28.715}, "sites": [["Ba", "6c", 0, 0, 0.1276], ["Ba", "6c", 0, 0, 0.2812], ["Zn", "6c", 0, 0, 0.4032], ["Te", "3a", 0, 0, 0], ["Te", "3b", 0, 0, 0.5], ["O", "18h", 0.1531, 0.8469, 0.4598], ["O", "18h", 0.1553, 0.8447, 0.0391]], "relaxed_in": "r²SCAN", "starting_structure": "a calculated one from the Materials Cloud three-dimensional crystals database, as copied in the data set Massive Atomic Diversity"}, "ground_state": {"method": "r²SCAN", "program": "dft", "energy_above_hull_meV_per_atom": 0, "magnetic_order": "none"}, "notes_on_the_results": {"notes": ["The bands have a gap of 2.78 eV, against a gap of 2.77 eV without spin–orbit coupling.", "Within 0.3 eV of their bottom, the conduction bands have minima at Γ (one valley).", "The sums count the calculated bands' states within 1.2 eV of the band edges, with BoltzTraP2's limit on the Fermi function's argument (fd._FD_XMAX) set to 60. For the second set, our script finds the mean squared velocity at each energy in bins of 0.005 meV, on up to eight randomly shifted k-meshes.", "BoltzTraP2 interpolated the bands from 303 k-points that symmetry leaves distinct, and misses further points near the edges by about 1 meV. The crystal's lattice planes lie up to 9.6 Å apart, so each k-point near a band edge was put on a line of 16 across the zone, at right angles to those planes. As a check, the sums were repeated with lines of half as many, and with a Fourier series that is smoother from one line to the next, each time with other random shifts. That changes the given tables of Seebeck coefficients and conductivities by 1% or less, with a coefficient's size taken as at least 86 μV/K and at most 500.", "A null Seebeck coefficient at one doping is where the Fermi level would lie over 0.5 eV beyond the gap, which wasn't calculated."]}, "run_times": {"this_property": ["r²SCAN+SOC single point with band energies, 3 runs (20 atoms, 32 k-points): from 14 s (bands at 16 k-points) to 44 s (bands at 94 k-points) on 16 vCPUs (AMD EPYC), summing to 76 s.", "r²SCAN+SOC single point with band energies (20 atoms, 32 k-points, bands at 207 k-points): 3.4 min on 16 vCPUs (Intel Xeon).", "BoltzTraP2, band interpolation and Boltzmann transport, 3 runs (20 atoms, 15 bands): from 22 s to 22 s (both of those: 303 irreducible k-points) on 4 vCPUs (AMD EPYC), summing to 66 s.", "BoltzTraP2, band interpolation and search for valleys (20 atoms, 15 bands, 102 irreducible k-points): 3 s on 4 vCPUs (AMD EPYC).", "Together these used 78 vCPU-minutes."]}}